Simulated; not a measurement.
{"formula": "BeAl6O10", "space_group": "P2_1/c", "property": "relaxed structure and ground state", "method": {"name": "LDA", "program": "dft", "in_general": "The crystal is relaxed with density functional theory in a plane-wave PAW code, using LDA, the local density approximation, with spin. DFT starts from a learned potential's guess (PET-MAD or PET-OMat) where that lies near the starting structure, and from the starting structure too where the guess goes far. A few collinear magnetic orders are tried wherever a moment survives, and the relaxation keeps the starting symmetry unless such an order lowers it. All this is at 0 K, for perfectly ordered crystals, without zero-point energy, spin–orbit coupling, a Hubbard U or long-range dispersion forces.", "caveats": ["Its PAW files were made for PBE, and in tests two programs' LDA formation energies typically differed by 0.01 eV per atom, and by 0.02 in oxides."]}, "structure": {"cell": {"a": 8.855, "b": 13.718, "c": 9.486, "beta": 90.03}, "sites": [["Be", "4e", 0.1555, 0.1443, 0.1258], ["Be", "4e", 0.3445, 0.6453, 0.3727], ["Al", "4e", 0.0578, 0.1489, 0.4595], ["Al", "4e", 0.123, 0.6407, 0.5448], ["Al", "4e", 0.1298, 0.541, 0.2802], ["Al", "4e", 0.1305, 0.7482, 0.2938], ["Al", "4e", 0.14, 0.5423, 0.8067], ["Al", "4e", 0.1451, 0.156, 0.7906], ["Al", "4e", 0.3542, 0.6554, 0.039], ["Al", "4e", 0.3653, 0.0399, 0.0303], ["Al", "4e", 0.3658, 0.0426, 0.5581], ["Al", "4e", 0.3695, 0.2483, 0.0451], ["Al", "4e", 0.3763, 0.1404, 0.2947], ["Al", "4e", 0.4439, 0.6488, 0.706], ["O", "4e", 0.0007, 0.0589, 0.8525], ["O", "4e", 0.0053, 0.7434, 0.6305], ["O", "4e", 0.0066, 0.0491, 0.3629], ["O", "4e", 0.0088, 0.6556, 0.8678], ["O", "4e", 0.0198, 0.6464, 0.3758], ["O", "4e", 0.2418, 0.6489, 0.7107], ["O", "4e", 0.2459, 0.0563, 0.7101], ["O", "4e", 0.244, 0.15, 0.9708], ["O", "4e", 0.2438, 0.2375, 0.2059], ["O", "4e", 0.249, 0.5557, 0.4471], ["O", "4e", 0.248, 0.0534, 0.1995], ["O", "4e", 0.2546, 0.6509, 0.2184], ["O", "4e", 0.2557, 0.7381, 0.4545], ["O", "4e", 0.2584, 0.5522, 0.9608], ["O", "4e", 0.2597, 0.1496, 0.461], ["O", "4e", 0.4798, 0.1482, 0.1275], ["O", "4e", 0.4923, 0.1536, 0.619], ["O", "4e", 0.494, 0.5493, 0.6088], ["O", "4e", 0.4947, 0.2431, 0.3824], ["O", "4e", 0.4978, 0.559, 0.1051]], "relaxed_in": "LDA", "starting_structure": "a measured one from the Crystallography Open Database", "before_relaxation": {"space_group": "P2_1/c", "cell": {"a": 8.924, "b": 13.812, "c": 9.548, "beta": 90.03}, "sites": [["Be", "4e", 0.1557, 0.1441, 0.1254], ["Be", "4e", 0.3444, 0.645, 0.3722], ["Al", "4e", 0.0586, 0.1494, 0.4588], ["Al", "4e", 0.1229, 0.6407, 0.5451], ["Al", "4e", 0.1289, 0.5412, 0.2797], ["Al", "4e", 0.1301, 0.7484, 0.2944], ["Al", "4e", 0.1405, 0.542, 0.8074], ["Al", "4e", 0.1456, 0.1559, 0.7904], ["Al", "4e", 0.3535, 0.6554, 0.0389], ["Al", "4e", 0.3653, 0.0397, 0.0301], ["Al", "4e", 0.3657, 0.0426, 0.5586], ["Al", "4e", 0.3702, 0.2484, 0.0456], ["Al", "4e", 0.3768, 0.1405, 0.2951], ["Al", "4e", 0.4433, 0.6489, 0.7055], ["O", "4e", 0.0005, 0.059, 0.852], ["O", "4e", 0.0046, 0.7432, 0.6312], ["O", "4e", 0.008, 0.0497, 0.3624], ["O", "4e", 0.0087, 0.6556, 0.8692], ["O", "4e", 0.02, 0.6464, 0.3767], ["O", "4e", 0.2416, 0.6487, 0.7108], ["O", "4e", 0.245, 0.0557, 0.7097], ["O", "4e", 0.2454, 0.1501, 0.9704], ["O", "4e", 0.2447, 0.2379, 0.206], ["O", "4e", 0.2482, 0.5555, 0.4472], ["O", "4e", 0.2492, 0.0535, 0.1999], ["O", "4e", 0.2531, 0.651, 0.2179], ["O", "4e", 0.2548, 0.7387, 0.4546], ["O", "4e", 0.259, 0.552, 0.961], ["O", "4e", 0.2604, 0.1498, 0.461], ["O", "4e", 0.4797, 0.1485, 0.1285], ["O", "4e", 0.4919, 0.1533, 0.6204], ["O", "4e", 0.4936, 0.5497, 0.608], ["O", "4e", 0.4957, 0.2431, 0.3832], ["O", "4e", 0.4972, 0.5592, 0.1052]]}}, "values": {"volume_Å3_per_atom": 8.47, "density_g_per_cm3": 3.82, "formation_energy_eV_per_atom": -3.374, "band_gap_eV": 5.68, "least_direct_gap_eV": 5.68, "magnetic_order": "none"}, "measured": ["The calculation began from the structure of COD 1531069 (Alimpiev et al., Journal of Crystal Growth, 2002)."], "notes_on_the_results": {"notes": ["Relaxed BeAl₆O₁₀: space group P2_1/c, 136 atoms in the primitive cell, 8.47 Å³ per atom, 3.82 g/cm³", "Neighbours: Be1 and Be2 have 4 O at 1.55 to 1.69 Å [BeO₄ tetrahedron, angles 97 to 122°]. Al1 and Al12 have 4 O at 1.71 to 1.80 Å [AlO₄ tetrahedron, angles 106 to 117°]. Al2, Al3, Al4, Al8, Al10 and Al11 have 6 O at 1.81 to 2.02 Å [AlO₆ octahedron, uneven bonds, angles 79 to 104°]. Al5, Al6, Al7 and Al9 have 6 O at 1.80 to 2.03 Å [AlO₆ octahedron, uneven bonds, angles 77 to 105°]. O1, O2, O4, O17, O19 and O20 have 4 Al at 1.74 to 2.03 Å. O3 and O18 have 3 Al at 1.71 to 1.83 Å. O5, O8, O9, O10, O11, O12, O13 and O16 have 1 Be at 1.55 to 1.69 Å and 3 Al at 1.84 to 2.02 Å. O6 and O15 have 4 Al at 1.79 to 1.97 Å. O7 and O14 have 3 Al at 1.80 to 1.86 Å. The shortest Be–Al distance is 2.48 Å and Al–Al 2.69 Å.", "Formation energy: −3.374 eV per atom, from hcp Be (space group P6_3/mmc), fcc Al (space group Fm-3m) and O₂ molecules.", "Magnetism: no moments survive from a start with parallel spins.", "Band gap (LDA): 5.68 eV, direct, at Γ."]}, "run_times": {"this_calculation": ["The learned potential PET-MAD, first guess at the structure, which DFT may not use (136 atoms): 37 s on 4 vCPUs (AMD EPYC).", "LDA single point, 2 runs (136 atoms): 30 s (8 k-points, spin-polarised) and 55 s (36 k-points) on 16 vCPUs.", "LDA relaxation (136 atoms, 8 k-points, 8 steps): 40 s on 16 vCPUs (Intel Xeon).", "LDA single point with band energies, 2 runs (136 atoms, 8 k-points): 38 s (bands at 16 k-points) and 82 s (bands at 54 k-points) on 16 vCPUs (Intel Xeon).", "Together these used 68 vCPU-minutes."]}}